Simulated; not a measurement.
{"formula": "La2CuAg3", "space_group": "Pmm2", "property": "relaxed structure and formation energy", "method": {"name": "r²SCAN", "program": "dft", "known_error": "On alloys and other crystals with few anions or none in our tests, it missed measured formation enthalpies by 0.05 eV per atom and volumes by 1.5% on average. Its competing phases and elements may have used any of our builds. Put on one zero, their energies agreed within 0.13 meV per atom in nine of ten, but about one magnetic run in fifty ended in another state."}, "notes": ["A learned potential took the relaxation's first steps, and DFT finished it. No distortion of lower symmetry was looked for, except any that an order of spins or orbitals brings, so the crystal may be unstable against one.", "The hull is built from a list of measured and predicted phases of these elements, in the same method. Most of those were relaxed by a learned potential and then loosely by DFT, which in a few left the potential's cell as it was.", "In our tests the cohesive energies of 22 transition metals missed by 0.4 eV per atom on average, and a compound carries its elements' errors in proportion.", "The states at the Fermi level are averaged over about 0.1 eV.", "A label such as La1 counts that element's sites, in the structure's order.", "The formation energy is relative to double hcp La, fcc Cu and fcc Ag.", "Our list of phases has no other structure of this formula, so none was compared."], "values": {"formation_energy_eV_per_atom": -0.253, "energy_above_hull_meV_per_atom": 21, "cohesive_energy_eV_per_atom": 3.65, "band_gap_eV": 0.0, "states_at_fermi_level_per_eV_per_atom": 0.67, "unenhanced_sommerfeld_coefficient_mJ_per_K2_per_mol_of_atoms": 1.58, "density_g_per_cm3": 7.71, "volume_Å3_per_atom": 23.87, "magnetic_order": "none", "dimensions_of_bonding": 3, "is_polar": true, "nearest_neighbours_Å": {"Cu–Ag": 2.63, "Ag–Ag": 2.75, "La–Ag": 3.18, "La–Cu": 3.2}, "neighbours": {"La1": "2 Cu at 3.20 Å, 10 Ag (4 at 3.29, 4 at 3.33 and 2 at 3.46 Å) and 2 La at 3.80 Å", "La2": "8 Ag (2 at 3.18, 4 at 3.28 and 2 at 3.37 Å), 4 Cu at 3.27 Å and 2 La at 3.80 Å", "Cu": "3 Ag (1 at 2.63 and 2 at 2.64 Å) and 6 La (2 at 3.20 and 4 at 3.27 Å)", "Ag1": "1 Cu at 2.63 Å, 2 Ag at 2.75 Å and 6 La (4 at 3.28 and 2 at 3.46 Å)", "Ag2": "2 Cu at 2.64 Å, 1 Ag at 2.76 Å and 6 La (2 at 3.18 and 4 at 3.29 Å)", "Ag3": "3 Ag (2 at 2.75 and 1 at 2.76 Å) and 6 La (4 at 3.33 and 2 at 3.37 Å)"}, "shortest_distances_of_other_pairs_Å": {"Cu–Cu": 3.8}, "lowest_mixture_of_other_formulas": [{"formula": "LaAg2", "space_group": "Imma", "share_of_atoms": 0.75, "formation_energy_eV_per_atom": -0.3, "structure_is_from": "the Materials Project"}, {"formula": "LaCu2", "space_group": "P6/mmm", "share_of_atoms": 0.25, "formation_energy_eV_per_atom": -0.195, "structure_is_from": "the Materials Project"}], "energy_above_that_mixture_meV_per_atom": 21}, "structure": {"cell": {"a": 3.799, "b": 4.653, "c": 8.1}, "sites": [["La", "1a", 0, 0, 0], ["La", "1b", 0, 0.5, 0.4795], ["Cu", "1c", 0.5, 0, 0.3186], ["Ag", "1c", 0.5, 0, 0.6429], ["Ag", "1d", 0.5, 0.5, 0.1646], ["Ag", "1d", 0.5, 0.5, 0.8238]], "relaxed_in": "r²SCAN", "before_relaxation": {"source": "a calculated one from the Alexandria database", "space_group": "Pmm2", "cell": {"a": 3.784, "b": 4.741, "c": 8.137}, "sites": [["La", "1a", 0, 0, 0], ["La", "1b", 0, 0.5, 0.4804], ["Cu", "1c", 0.5, 0, 0.3175], ["Ag", "1c", 0.5, 0, 0.6439], ["Ag", "1d", 0.5, 0.5, 0.1652], ["Ag", "1d", 0.5, 0.5, 0.8232]]}}, "notes_on_the_results": {"notes": ["The relaxed crystal is itself among the listed phases, one from Alexandria.", "No lower state came from starting with parallel or opposed spins."]}, "run_times": {"relaxation_and_ground_state": ["The learned potential PET-MAD, first guess at the structure, which DFT may not use (6 atoms): 12 s on 4 vCPUs (AMD EPYC).", "r²SCAN single point, 10 runs: from 13 s (6 atoms, 252 k-points, light settings) to 41 s (12 atoms, 128 k-points, spin-polarised, light settings) on 4 vCPUs (AMD EPYC), summing to 3.8 min.", "r²SCAN single point, 2 runs (12 atoms, spin-polarised, light settings): 18 s (128 k-points) and 21 s (126 k-points) on 16 vCPUs (AMD EPYC).", "r²SCAN relaxation (6 atoms, 280 k-points, 8 steps): 38 s on 4 vCPUs (AMD EPYC).", "r²SCAN relaxation (6 atoms, 594 k-points, 4 steps): 15 s on 16 vCPUs (AMD EPYC).", "r²SCAN single point with band energies (6 atoms, 320 k-points, bands at 275 k-points): 8 s on 16 vCPUs (AMD EPYC).", "Together these used 35 vCPU-minutes."]}}